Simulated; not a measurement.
{"pair": "Mo–Ir", "atomic_numbers": [42, 77], "series": ["Short-range repulsion between Mo and another atom", "Short-range repulsion between Ir and another atom"], "about": "The energy of two neutral atoms as they're pushed together, over that of the separate atoms in the same method. It sets how an ion scatters and slows in plasma etching, sputtering and implantation. Each value is that of the lowest electronic state found with the nuclei at rest. A real collision can be too fast to stay in that state, and can eject electrons, and in a solid the neighbours change the last few eV.", "method": "All-electron calculations in PySCF, spin-unrestricted, with scalar relativity (spin-free X2C), Gaussian nuclei, density fitting and no spin–orbit coupling. The basis is Dyall's uncontracted all-electron triple-zeta one, to which we added even-tempered diffuse functions, and d and f functions in its gaps. It has no counterpoise correction. Of the functionals, r²SCAN is the main one, and only ωB97M-V has a term for dispersion.", "search": "At each distance r²SCAN searched the spins and the numbers of filled σ, π, δ and φ orbitals, in the like double-zeta basis, with real orbitals and the symmetry C2v. It moved one electron at a time, tried the neighbouring distances' configurations and orbitals, and tried opposite spins on the two atoms. The other methods ranked up to twelve of its configurations within 2 eV of its lowest, in that basis. Its own lowest few and each of theirs were then run in the triple-zeta basis, where each method gives its lowest. They all start from r²SCAN's orbitals, so they can miss a state that it puts higher or lacks, as where Hartree–Fock would part the two spins further, or slide into another of the same symmetry. No solution's stability was tested, so one may be a saddle point, and too high. For each free atom, up to eight within 2 eV were run in every method. A d-block atom was also run from every high-spin filling of its s and d orbitals, and of their hybrids. Under about 100 eV, Hartree–Fock then made a like search of its own for the pair, and gives the lower of its two results. MP2 and CCSD(T) weren't run on that search's states.", "correlated_methods": "CCSD(T) is unrestricted MP2 in the triple-zeta basis, plus the difference between CCSD(T) and MP2 in the double-zeta one, without its highest empty orbitals. For the pair it's the lowest over the configurations that are lowest in r²SCAN, ωB97M-V or MP2. A run with an amplitude over 0.6 has broken down, and isn't counted, for the pair or for an atom. CCSD(T) also needs the same Hartree–Fock determinant in both bases. So under 100 eV it isn't given where a jump in the difference between their MP2 correlation energies suggests otherwise, as at about 0.2% of points. MP2 and CCSD(T) correlate the outer 45 of the 119 electrons, and are given only at distances where a gap still lies between those and the rest. In MP2 tests of four heavy pairs that freeze shallow shells, that raised the repulsion by up to 4% at 20 to 110 eV, and by up to 16% at a few eV.", "formulas": "ZBL, Kr–C and Molière aren't calculations of this pair. They're the general screened Coulomb formulas that simulators of sputtering and implantation use, with the last two on Firsov's screening length, as in SDTrimSP's manual (Mutzke et al., report IPP 2019-02).", "numerical_checks": "A sample of 89 pairs was searched again, about twice as widely. Atoms with open d shells are the hardest to search, and there is one such atom in 39 of those pairs, and two in 14. Of the sample's 1845 distances, the second search was over 0.05 eV lower at 5 (at worst by 0.08 eV, for Mg–La at 2.2 Å, or 4% of its energy of 2.11 eV), and the first at 4 (at worst by 0.12 eV, for Br–Zr at 2 Å, or 7.1% of its energy of -1.67 eV). At 24 test geometries of 12 pairs, a much finer grid, exact integrals on the same density, and dropping fewer nearly dependent functions each moved r²SCAN's repulsion by at most 0.004 eV, and at most 0.7%.", "lab_check": "This sort of pair hasn't been checked against measurements, which we have only for pairs of noble gases. Pairs of noble gases missed our check against 26 curves of 14 pairs, which were fitted to the scattering of fast beams between 1954 and 1974, and mostly come from one review (Leonas, Sov. Phys. Usp. 15, 266 (1973)). At the middles of those curves, from 0.4 to 78 eV, r²SCAN's closest approach is off by a mean 5.4% (the mark was 5%, the signed mean is +3.7% and the worst 13%), CCSD(T)'s by 5.4% and the ZBL formula's by 9.7%. In its changes between pairs, of a mean 0.61 Å, r²SCAN is off by 21% (the mark was a third), with the right sign in 219 of the 222 over 0.1 Å.", "doubts": ["All the methods lack spin–orbit coupling, which is strong in Ir. In rough tests of six pairs with W, Pt, Pb or Bi (smeared r²SCAN without spin, in the double-zeta basis), it raised the repulsion by 8 to 48% at 2 to 5 eV, and moved it by up to 5% near 35 eV, and by at most 0.6% over 200 eV. So the last few eV are probably too low, and the free atom's spin needn't be the real one's.", "Some of these results are doubtful; see the notes after them."], "free_atoms_in_r²SCAN": {"Mo": {"spin": 6, "highest_filled_level_eV": -4.82}, "Ir": {"spin": 3, "highest_filled_level_eV": -5.71}}, "energies_eV": [{"distance_Å": 0.35, "r²SCAN": 10791.0, "LDA": 10765.2, "PBE0": 10785.2, "ωB97M-V": 10790.2, "Hartree–Fock": 10807.1, "ZBL": 11731.1, "Kr–C": 10467.2, "Molière": 12027.1}, {"distance_Å": 0.4, "r²SCAN": 7405.3, "LDA": 7383.7, "PBE0": 7400.0, "ωB97M-V": 7403.9, "Hartree–Fock": 7416.5, "MP2": 7409.9, "CCSD(T)": 7412.0, "ZBL": 8053.6, "Kr–C": 7110.9, "Molière": 8548.0}, {"distance_Å": 0.45, "r²SCAN": 5160.4, "LDA": 5143.2, "PBE0": 5156.0, "ωB97M-V": 5159.2, "Hartree–Fock": 5167.3, "MP2": 5161.8, "CCSD(T)": 5163.8, "ZBL": 5686.4, "Kr–C": 4963.2, "Molière": 6201.7}, {"distance_Å": 0.5, "r²SCAN": 3647.9, "LDA": 3634.2, "PBE0": 3644.6, "ωB97M-V": 3647.0, "Hartree–Fock": 3653.0, "MP2": 3646.2, "CCSD(T)": 3648.5, "ZBL": 4107.2, "Kr–C": 3542.3, "Molière": 4568.1}, {"distance_Å": 0.6, "r²SCAN": 1963.5, "LDA": 1953.4, "PBE0": 1961.6, "ωB97M-V": 1963.1, "Hartree–Fock": 1968.3, "MP2": 1960.8, "CCSD(T)": 1963.5, "ZBL": 2258.5, "Kr–C": 1902.6, "Molière": 2559.9}, {"distance_Å": 0.7, "r²SCAN": 1130.6, "LDA": 1122.8, "PBE0": 1129.4, "ωB97M-V": 1130.4, "Hartree–Fock": 1135.5, "MP2": 1128.3, "CCSD(T)": 1130.7, "ZBL": 1309.3, "Kr–C": 1077.6, "Molière": 1478.5}, {"distance_Å": 0.8, "r²SCAN": 663.9, "LDA": 657.3, "PBE0": 662.9, "ωB97M-V": 663.4, "Hartree–Fock": 668.8, "MP2": 661.1, "CCSD(T)": 663.4, "ZBL": 789.5, "Kr–C": 633.9, "Molière": 872.3}, {"distance_Å": 0.9, "r²SCAN": 392.3, "LDA": 387.1, "PBE0": 391.6, "ωB97M-V": 391.9, "Hartree–Fock": 396.8, "MP2": 389.6, "CCSD(T)": 391.8, "ZBL": 491.3, "Kr–C": 383.2, "Molière": 522.9}, {"distance_Å": 1.0, "r²SCAN": 234.4, "LDA": 230.2, "PBE0": 233.9, "ωB97M-V": 234.2, "Hartree–Fock": 238.9, "MP2": 232.2, "CCSD(T)": 234.2, "ZBL": 313.9, "Kr–C": 236.3, "Molière": 317.4}, {"distance_Å": 1.1, "r²SCAN": 141.2, "LDA": 137.4, "PBE0": 140.9, "ωB97M-V": 141.1, "Hartree–Fock": 145.8, "MP2": 139.0, "CCSD(T)": 141.0, "ZBL": 205.3, "Kr–C": 147.9, "Molière": 194.6}, {"distance_Å": 1.2, "r²SCAN": 84.5, "LDA": 80.93, "PBE0": 84.19, "ωB97M-V": 84.44, "Hartree–Fock": 89.47, "MP2": 82.23, "CCSD(T)": 84.34, "ZBL": 137.1, "Kr–C": 93.65, "Molière": 120.3}, {"distance_Å": 1.3, "r²SCAN": 49.34, "LDA": 45.91, "PBE0": 49.13, "ωB97M-V": 49.36, "Hartree–Fock": 54.66, "MP2": 46.91, "CCSD(T)": 49.12, "ZBL": 93.29, "Kr–C": 59.82, "Molière": 74.89}, {"distance_Å": 1.4, "r²SCAN": 27.61, "LDA": 24.29, "PBE0": 27.53, "ωB97M-V": 27.76, "Hartree–Fock": 33.35, "MP2": 24.98, "CCSD(T)": 27.36, "ZBL": 64.58, "Kr–C": 38.48, "Molière": 46.9}, {"distance_Å": 1.5, "r²SCAN": 14.28, "LDA": 11.04, "PBE0": 14.32, "ωB97M-V": 14.58, "Hartree–Fock": 20.43, "MP2": 11.44, "CCSD(T)": 14.0, "ZBL": 45.41, "Kr–C": 24.9, "Molière": 29.52}, {"distance_Å": 1.6, "r²SCAN": 6.193, "LDA": 3.041, "PBE0": 6.36, "ωB97M-V": 6.661, "Hartree–Fock": 12.71, "MP2": 3.201, "CCSD(T)": 5.901, "ZBL": 32.38, "Kr–C": 16.19, "Molière": 18.67}, {"distance_Å": 1.8, "r²SCAN": -1.305, "LDA": -4.293, "PBE0": -0.941, "ωB97M-V": -0.534, "Hartree–Fock": 5.576, "MP2": -3.819, "CCSD(T)": -1.533, "ZBL": 17.06, "Kr–C": 6.931, "Molière": 7.548}, {"distance_Å": 2.0, "r²SCAN": -3.312, "LDA": -6.121, "PBE0": -2.82, "ωB97M-V": -2.326, "Hartree–Fock": 2.956, "MP2": -5.109, "CCSD(T)": -3.449, "ZBL": 9.342, "Kr–C": 3.005, "Molière": 3.09}], "closest_approach": {"about": "The turning point of a head-on collision with that energy in the centre-of-mass frame, by interpolating each method's energies.", "values": [{"energy_eV": 1, "distance_Å": {"r²SCAN": 1.708, "LDA": 1.637, "PBE0": 1.716, "ωB97M-V": 1.728, "MP2": 1.641, "CCSD(T)": 1.701, "ZBL": 2.82, "Kr–C": 2.267, "Molière": 2.256}, "formulas'_errors_in_%_of_r²SCAN's_distance": {"ZBL": 65.1, "Kr–C": 32.7, "Molière": 32.1}, "of_the_methods_but_Hartree–Fock": {"spread_in_%_of_r²SCAN's_distance": 5.3, "against_ZBL": "all stop the atoms closer together"}}, {"energy_eV": 3, "distance_Å": {"r²SCAN": 1.659, "LDA": 1.601, "PBE0": 1.664, "ωB97M-V": 1.671, "Hartree–Fock": 1.995, "MP2": 1.603, "CCSD(T)": 1.653, "ZBL": 2.404, "Kr–C": 2.0, "Molière": 2.007}, "formulas'_errors_in_%_of_r²SCAN's_distance": {"ZBL": 44.9, "Kr–C": 20.6, "Molière": 20.9}, "of_the_methods_but_Hartree–Fock": {"spread_in_%_of_r²SCAN's_distance": 4.3, "against_ZBL": "all stop the atoms closer together"}}, {"energy_eV": 10, "distance_Å": {"r²SCAN": 1.546, "LDA": 1.51, "PBE0": 1.548, "ωB97M-V": 1.551, "Hartree–Fock": 1.654, "MP2": 1.514, "CCSD(T)": 1.543, "ZBL": 1.977, "Kr–C": 1.713, "Molière": 1.738}, "formulas'_errors_in_%_of_r²SCAN's_distance": {"ZBL": 27.8, "Kr–C": 10.8, "Molière": 12.4}, "of_the_methods_but_Hartree–Fock": {"spread_in_%_of_r²SCAN's_distance": 2.6, "against_ZBL": "all stop the atoms closer together"}}, {"energy_eV": 30, "distance_Å": {"r²SCAN": 1.386, "LDA": 1.368, "PBE0": 1.386, "ωB97M-V": 1.387, "Hartree–Fock": 1.421, "MP2": 1.373, "CCSD(T)": 1.385, "ZBL": 1.623, "Kr–C": 1.457, "Molière": 1.497}, "formulas'_errors_in_%_of_r²SCAN's_distance": {"ZBL": 17.1, "Kr–C": 5.1, "Molière": 8.0}, "of_the_methods_but_Hartree–Fock": {"spread_in_%_of_r²SCAN's_distance": 1.3, "against_ZBL": "all stop the atoms closer together"}}, {"energy_eV": 100, "distance_Å": {"r²SCAN": 1.168, "LDA": 1.161, "PBE0": 1.167, "ωB97M-V": 1.167, "Hartree–Fock": 1.177, "MP2": 1.163, "CCSD(T)": 1.167, "ZBL": 1.282, "Kr–C": 1.186, "Molière": 1.239}, "formulas'_errors_in_%_of_r²SCAN's_distance": {"ZBL": 9.8, "Kr–C": 1.5, "Molière": 6.1}, "of_the_methods_but_Hartree–Fock": {"spread_in_%_of_r²SCAN's_distance": 0.6, "against_ZBL": "all stop the atoms closer together"}}, {"energy_eV": 300, "distance_Å": {"r²SCAN": 0.952, "LDA": 0.949, "PBE0": 0.951, "ωB97M-V": 0.952, "Hartree–Fock": 0.955, "MP2": 0.95, "CCSD(T)": 0.952, "ZBL": 1.01, "Kr–C": 0.95, "Molière": 1.011}, "formulas'_errors_in_%_of_r²SCAN's_distance": {"ZBL": 6.2, "Kr–C": -0.2, "Molière": 6.3}, "of_the_methods_but_Hartree–Fock": {"spread_in_%_of_r²SCAN's_distance": 0.3, "against_ZBL": "all stop the atoms closer together"}}, {"energy_eV": 1000, "distance_Å": {"r²SCAN": 0.723, "LDA": 0.721, "PBE0": 0.723, "ωB97M-V": 0.723, "Hartree–Fock": 0.724, "MP2": 0.722, "CCSD(T)": 0.723, "ZBL": 0.752, "Kr–C": 0.714, "Molière": 0.774}, "formulas'_errors_in_%_of_r²SCAN's_distance": {"ZBL": 4.1, "Kr–C": -1.3, "Molière": 7.0}, "of_the_methods_but_Hartree–Fock": {"spread_in_%_of_r²SCAN's_distance": 0.2, "against_ZBL": "all stop the atoms closer together"}}, {"energy_eV": 3000, "distance_Å": {"r²SCAN": 0.53, "LDA": 0.529, "PBE0": 0.53, "ωB97M-V": 0.53, "Hartree–Fock": 0.53, "MP2": 0.53, "CCSD(T)": 0.53, "ZBL": 0.551, "Kr–C": 0.526, "Molière": 0.572}, "formulas'_errors_in_%_of_r²SCAN's_distance": {"ZBL": 4.0, "Kr–C": -0.8, "Molière": 7.9}, "of_the_methods_but_Hartree–Fock": {"spread_in_%_of_r²SCAN's_distance": 0.1, "against_ZBL": "all stop the atoms closer together"}}]}, "momentum_transfer_cross_section": {"about": "The classical scattering integral of 1 − cos θ over the impact area, at that energy in the centre-of-mass frame, by our own quadrature. A calculated curve counts only where it's positive, so the pair's attraction is left out. The nuclear stopping is the energy that the moving atom loses to one at rest, integrated over the impact area, and so is that area times half its loss in a head-on collision. It's for the elements' mean masses, and leaves out electronic stopping.", "values": [{"energy_eV": 100, "area_Å²": {"r²SCAN": 4.82, "LDA": 4.75, "PBE0": 4.81, "ωB97M-V": 4.81, "MP2": 4.78, "CCSD(T)": 4.81, "ZBL": 5.93, "Kr–C": 4.99, "Molière": 5.39}, "formulas'_errors_in_%_of_r²SCAN's_area": {"ZBL": 23.1, "Kr–C": 3.7, "Molière": 11.8}, "nuclear_stopping": {"Mo on Ir": {"energy_in_the_laboratory_eV": 150, "eV_Å²": {"r²SCAN": 321.0, "ZBL": 395.0}}, "Ir on Mo": {"energy_in_the_laboratory_eV": 300, "eV_Å²": {"r²SCAN": 643.0, "ZBL": 791.0}}}}, {"energy_eV": 300, "area_Å²": {"r²SCAN": 3.29, "LDA": 3.27, "PBE0": 3.29, "ωB97M-V": 3.29, "MP2": 3.29, "CCSD(T)": 3.29, "ZBL": 3.75, "Kr–C": 3.29, "Molière": 3.68}, "formulas'_errors_in_%_of_r²SCAN's_area": {"ZBL": 13.9, "Kr–C": 0.0, "Molière": 11.6}, "nuclear_stopping": {"Mo on Ir": {"energy_in_the_laboratory_eV": 450, "eV_Å²": {"r²SCAN": 658.0, "ZBL": 749.0}}, "Ir on Mo": {"energy_in_the_laboratory_eV": 901, "eV_Å²": {"r²SCAN": 1320.0, "ZBL": 1500.0}}}}, {"energy_eV": 1000, "area_Å²": {"r²SCAN": 1.97, "LDA": 1.96, "PBE0": 1.97, "ωB97M-V": 1.97, "MP2": 1.97, "CCSD(T)": 1.97, "ZBL": 2.14, "Kr–C": 1.92, "Molière": 2.23}, "formulas'_errors_in_%_of_r²SCAN's_area": {"ZBL": 8.7, "Kr–C": -2.5, "Molière": 13.3}, "nuclear_stopping": {"Mo on Ir": {"energy_in_the_laboratory_eV": 1499, "eV_Å²": {"r²SCAN": 1310.0, "ZBL": 1430.0}}, "Ir on Mo": {"energy_in_the_laboratory_eV": 3003, "eV_Å²": {"r²SCAN": 2630.0, "ZBL": 2860.0}}}}, {"energy_eV": 3000, "area_Å²": {"r²SCAN": 1.11, "LDA": 1.1, "PBE0": 1.11, "ωB97M-V": 1.11, "MP2": 1.11, "CCSD(T)": 1.11, "ZBL": 1.19, "Kr–C": 1.08, "Molière": 1.28}, "formulas'_errors_in_%_of_r²SCAN's_area": {"ZBL": 7.8, "Kr–C": -2.2, "Molière": 16.0}, "nuclear_stopping": {"Mo on Ir": {"energy_in_the_laboratory_eV": 4498, "eV_Å²": {"r²SCAN": 2210.0, "ZBL": 2380.0}}, "Ir on Mo": {"energy_in_the_laboratory_eV": 9010, "eV_Å²": {"r²SCAN": 4430.0, "ZBL": 4770.0}}}}]}, "electronic_states": {"about": "In r²SCAN. The screening is the energy as a share of the bare nuclei's repulsion. The spin is the excess of electrons with one spin over those with the other, or 2S. Where S² is well over S(S + 1), the determinant mixes several spin states, and its spin needn't be the true ground state's. Other methods' spins are given where their lowest configuration's differs. A dipole is positive if the second atom's end is. The next configuration's energy is over the lowest's, and is given only where one that was run lies within 1 eV. It has to differ in its numbers of σ, π, δ or φ electrons, or of doubly filled orbitals.", "values": [{"distance_Å": 0.35, "screening": 0.0811, "electrons": "41 σ, 48 π, 24 δ, 6 φ", "spin": 1, "S²": 1.76, "highest_filled_level_eV": -3.61, "dipole_D": 0.8, "spin_in_other_methods": {"LDA": 3, "PBE0": 3, "ωB97M-V": 3, "Hartree–Fock": 3}, "next_configuration_eV": 0.69, "starts_tried": 19}, {"distance_Å": 0.4, "screening": 0.0636, "electrons": "42 σ, 49 π, 24 δ, 4 φ", "spin": 1, "S²": 0.97, "highest_filled_level_eV": -2.86, "dipole_D": -5.32, "spin_in_other_methods": {"Hartree–Fock": 3}, "next_configuration_eV": 0.03, "starts_tried": 25}, {"distance_Å": 0.45, "screening": 0.0499, "electrons": "42 σ, 50 π, 23 δ, 4 φ", "spin": 3, "S²": 3.77, "highest_filled_level_eV": -2.5, "dipole_D": -2.47, "spin_in_other_methods": {"PBE0": 5, "ωB97M-V": 5, "Hartree–Fock": 5, "MP2": 5, "CCSD(T)": 5}, "next_configuration_eV": 0.05, "starts_tried": 25}, {"distance_Å": 0.5, "screening": 0.0392, "electrons": "43 σ, 50 π, 22 δ, 4 φ", "spin": 5, "S²": 8.75, "highest_filled_level_eV": -3.56, "dipole_D": -1.53, "next_configuration_eV": 0.89, "starts_tried": 23}, {"distance_Å": 0.6, "screening": 0.0253, "electrons": "43 σ, 50 π, 22 δ, 4 φ", "spin": 5, "S²": 8.75, "highest_filled_level_eV": -2.52, "dipole_D": -3.64, "next_configuration_eV": 0.27, "starts_tried": 24}, {"distance_Å": 0.7, "screening": 0.017, "electrons": "44 σ, 50 π, 21 δ, 4 φ", "spin": 5, "S²": 8.75, "highest_filled_level_eV": -3.79, "dipole_D": 1.05, "next_configuration_eV": 0.16, "starts_tried": 33}, {"distance_Å": 0.8, "screening": 0.0114, "electrons": "44 σ, 50 π, 21 δ, 4 φ", "spin": 3, "S²": 3.87, "highest_filled_level_eV": -3.34, "dipole_D": -3.29, "next_configuration_eV": 0.08, "starts_tried": 20}, {"distance_Å": 0.9, "screening": 0.00758, "electrons": "44 σ, 50 π, 21 δ, 4 φ", "spin": 3, "S²": 3.8, "highest_filled_level_eV": -3.38, "dipole_D": -3.36, "next_configuration_eV": 0.14, "starts_tried": 23}, {"distance_Å": 1.0, "screening": 0.00503, "electrons": "44 σ, 50 π, 21 δ, 4 φ", "spin": 3, "S²": 3.79, "highest_filled_level_eV": -3.86, "dipole_D": -3.51, "next_configuration_eV": 0.39, "starts_tried": 22}, {"distance_Å": 1.1, "screening": 0.00334, "electrons": "44 σ, 50 π, 21 δ, 4 φ", "spin": 3, "S²": 3.78, "highest_filled_level_eV": -4.11, "dipole_D": -3.63, "next_configuration_eV": 0.06, "starts_tried": 26}, {"distance_Å": 1.2, "screening": 0.00218, "electrons": "45 σ, 48 π, 22 δ, 4 φ", "spin": 3, "S²": 3.76, "highest_filled_level_eV": -3.5, "dipole_D": -0.48, "next_configuration_eV": 0.19, "starts_tried": 42}, {"distance_Å": 1.3, "screening": 0.00138, "electrons": "45 σ, 48 π, 22 δ, 4 φ", "spin": 3, "S²": 3.76, "highest_filled_level_eV": -3.69, "dipole_D": -0.48, "next_configuration_eV": 0.58, "starts_tried": 50}, {"distance_Å": 1.4, "screening": 0.00083, "electrons": "45 σ, 48 π, 22 δ, 4 φ", "spin": 3, "S²": 3.76, "highest_filled_level_eV": -3.76, "dipole_D": -0.47, "next_configuration_eV": 0.89, "starts_tried": 45}, {"distance_Å": 1.5, "screening": 0.00046, "electrons": "45 σ, 48 π, 22 δ, 4 φ", "spin": 3, "S²": 3.76, "highest_filled_level_eV": -3.83, "dipole_D": -0.48, "next_configuration_eV": 0.94, "starts_tried": 42}, {"distance_Å": 1.6, "screening": 0.000213, "electrons": "45 σ, 48 π, 22 δ, 4 φ", "spin": 3, "S²": 3.77, "highest_filled_level_eV": -3.93, "dipole_D": -0.56, "next_configuration_eV": 0.98, "starts_tried": 41}, {"distance_Å": 1.8, "screening": -5.05e-05, "electrons": "45 σ, 48 π, 22 δ, 4 φ", "spin": 3, "S²": 3.78, "highest_filled_level_eV": -4.13, "dipole_D": -1.05, "spin_in_other_methods": {"MP2": 1}, "starts_tried": 44}, {"distance_Å": 2.0, "screening": -0.000142, "electrons": "45 σ, 48 π, 22 δ, 4 φ", "spin": 3, "S²": 3.81, "highest_filled_level_eV": -4.3, "dipole_D": -1.92, "spin_in_other_methods": {"MP2": 1}, "next_configuration_eV": 0.62, "starts_tried": 33}]}, "convergence_with_the_basis": [{"distance_Å": 0.5, "r²SCAN_eV": {"double_zeta": 3671.7, "triple_zeta": 3647.9, "quadruple_zeta": 3640.6}, "triple_over_quadruple_in_%": 0.2}, {"distance_Å": 1.0, "r²SCAN_eV": {"double_zeta": 236.6, "triple_zeta": 234.4, "quadruple_zeta": 232.0}, "triple_over_quadruple_in_%": 1.0}, {"distance_Å": 1.4, "r²SCAN_eV": {"double_zeta": 28.48, "triple_zeta": 27.61, "quadruple_zeta": 27.27}, "triple_over_quadruple_in_%": 1.3}, {"distance_Å": 1.6, "r²SCAN_eV": {"double_zeta": 6.651, "triple_zeta": 6.193, "quadruple_zeta": 6.081}, "triple_over_quadruple_in_%": 1.8}], "against_VASP": {"about": "How close VASP's PAW files can come. These are other runs than those above: r²SCAN without spin and with Fermi smearing of 0.3 eV, for the pair and its atoms, so that both codes treat spin and occupations alike. The values are free energies. VASP had its PBE-made files, a cubic box of 11 Å and the stated cutoff. Its error is against PySCF with all electrons, and includes those of its frozen cores, its overlapping spheres, its cutoff and its box, and that of PySCF's basis. The box's reached 3.5% in tests with Cs, at 3 eV. VASP's error is given as a percentage only where the all-electron repulsion is over 3 eV. A null is a run that didn't converge or finish, as VASP's may not where its spheres overlap far.", "values": [{"distance_Å": 1.1, "all_electrons_eV": 136.5, "VASP_eV": {"Mo and Ir at 400 eV": 41.8, "Mo_pv and Ir at 400 eV": 81.15, "Mo_sv_GW and Ir_sv_GW at 900 eV": 149.5}, "error_in_%": {"Mo and Ir at 400 eV": -69.4, "Mo_pv and Ir at 400 eV": -40.5, "Mo_sv_GW and Ir_sv_GW at 900 eV": 9.6}}, {"distance_Å": 1.2, "all_electrons_eV": 79.85, "VASP_eV": {"Mo and Ir at 400 eV": 23.36, "Mo_pv and Ir at 400 eV": 49.46, "Mo_sv_GW and Ir_sv_GW at 900 eV": 87.88}, "error_in_%": {"Mo and Ir at 400 eV": -70.8, "Mo_pv and Ir at 400 eV": -38.1, "Mo_sv_GW and Ir_sv_GW at 900 eV": 10.0}}, {"distance_Å": 1.3, "all_electrons_eV": 44.94, "VASP_eV": {"Mo and Ir at 400 eV": 12.44, "Mo_pv and Ir at 400 eV": 28.77, "Mo_sv_GW and Ir_sv_GW at 900 eV": 49.11}, "error_in_%": {"Mo and Ir at 400 eV": -72.3, "Mo_pv and Ir at 400 eV": -36.0, "Mo_sv_GW and Ir_sv_GW at 900 eV": 9.3}}, {"distance_Å": 1.4, "all_electrons_eV": 23.33, "VASP_eV": {"Mo and Ir at 400 eV": 5.923, "Mo_pv and Ir at 400 eV": 15.32, "Mo_sv_GW and Ir_sv_GW at 900 eV": 25.16}, "error_in_%": {"Mo and Ir at 400 eV": -74.6, "Mo_pv and Ir at 400 eV": -34.3, "Mo_sv_GW and Ir_sv_GW at 900 eV": 7.8}}, {"distance_Å": 1.5, "all_electrons_eV": 10.06, "VASP_eV": {"Mo and Ir at 400 eV": 1.21, "Mo_pv and Ir at 400 eV": 6.523, "Mo_sv_GW and Ir_sv_GW at 900 eV": 10.73}, "error_in_%": {"Mo and Ir at 400 eV": -88.0, "Mo_pv and Ir at 400 eV": -35.2, "Mo_sv_GW and Ir_sv_GW at 900 eV": 6.7}}, {"distance_Å": 1.6, "all_electrons_eV": 2.036, "VASP_eV": {"Mo and Ir at 400 eV": -2.403, "Mo_pv and Ir at 400 eV": 0.741, "Mo_sv_GW and Ir_sv_GW at 900 eV": 2.25}}, {"distance_Å": 1.8, "all_electrons_eV": -5.358, "VASP_eV": {"Mo and Ir at 400 eV": -6.399, "Mo_pv and Ir at 400 eV": -5.301, "Mo_sv_GW and Ir_sv_GW at 900 eV": -5.327}}, {"distance_Å": 2.0, "all_electrons_eV": -7.272, "VASP_eV": {"Mo and Ir at 400 eV": -7.483, "Mo_pv and Ir at 400 eV": -7.147, "Mo_sv_GW and Ir_sv_GW at 900 eV": -7.255}}, {"distance_Å": 2.2, "all_electrons_eV": -7.055, "VASP_eV": {"Mo and Ir at 400 eV": -7.051, "Mo_pv and Ir at 400 eV": -6.985, "Mo_sv_GW and Ir_sv_GW at 900 eV": -7.041}}, {"distance_Å": 2.4, "all_electrons_eV": -6.087, "VASP_eV": {"Mo and Ir at 400 eV": -6.039, "Mo_pv and Ir at 400 eV": -6.049, "Mo_sv_GW and Ir_sv_GW at 900 eV": -6.074}}]}, "notes_on_the_results": {"doubts": ["At 1.5, 1.6, 1.8, 2 Å MP2 is over 1.5 eV and over 10% from CCSD(T), so its second order isn't enough there."]}, "run_times": ["a free atom's levels in PySCF, in r²SCAN and then Hartree–Fock, to choose its frozen core, 2 runs (1 atoms): 10 s each on 16 vCPUs (AMD EPYC).", "all-electron runs of a free atom in PySCF: a search of its configurations in r²SCAN, and then LDA, PBE0, ωB97M-V, Hartree–Fock, MP2 and CCSD(T), 2 runs (1 atoms): 209 to 357 s each on 16 vCPUs (AMD EPYC).", "all-electron runs of the pair at each distance in PySCF: a search of its configurations in r²SCAN, and then LDA, PBE0, ωB97M-V, Hartree–Fock, MP2 and CCSD(T) (2 atoms): 22,205 s on 32 vCPUs (AMD EPYC).", "a search of the pair's configurations, in all-electron Hartree–Fock in PySCF (2 atoms): 4,239 s on 32 vCPUs (AMD EPYC).", "all-electron runs of a free atom in PySCF, from each high-spin filling of its s and d orbitals: r²SCAN, LDA, PBE0, ωB97M-V, Hartree–Fock, MP2 and CCSD(T), 2 runs (1 atoms): 227 to 958 s each on 16 vCPUs (AMD EPYC).", "all-electron r²SCAN single points without spin in PySCF, of the pair and its atoms (2 atoms): 499 s on 16 vCPUs (AMD EPYC)."]}